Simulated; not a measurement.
{"formula": "La5O2NS4", "space_group": "C2/m", "property": "point defect", "of": {"defect": "La vacancy", "site": ["La", "4i", 0.2666, 0, 0.2064]}, "method": {"name": "HSE06 supercell at one k-point, with the atoms held where r²SCAN left them after a search in PBEsol, and corrected for its size", "program": "VASP 6.6.1, with our DFT code for the band gap and the permittivities, and pydefect 0.10.1 for the correction", "known_error": "This sort of defect wasn't checked systematically, but donors' levels deeper than 0.1 eV were 0.3 eV from measured ones on average, and anion vacancies' 0.5 eV."}, "notes": ["Only the nearest neighbours are listed, so longer bonds may be left out.", "The remaining notes are on the crystal's structure and ground state.", "The gap in r²SCAN is typically 20 to 30% too narrow, by our tests."], "caution": "Some of these results are doubtful; see the notes after them.", "structure": {"cell": {"a": 15.785, "b": 4.097, "c": 16.789, "beta": 101.03}, "sites": [["La", "4i", 0.0165, 0, 0.1673], ["La", "4i", 0.0777, 0, 0.5933], ["La", "4i", 0.2666, 0, 0.2064], ["La", "4i", 0.3591, 0, 0.5859], ["La", "4i", 0.3756, 0, 0.9755], ["O", "4i", 0.138, 0, 0.0964], ["O", "4i", 0.4966, 0, 0.0857], ["N", "4i", 0.0728, 0, 0.4504], ["S", "4i", 0.1786, 0, 0.9005], ["S", "4i", 0.2869, 0, 0.4057], ["S", "4i", 0.3426, 0, 0.7567], ["S", "4i", 0.453, 0, 0.2835]], "relaxed_in": "r²SCAN", "starting_structure": "a calculated one from the Materials Project"}, "values": {"host_band_gap_eV": 2.27, "stable_charges": null, "transition_levels": [{"charges": "+1/-1", "above_valence_band_eV": null, "below_conduction_band_eV": null}, {"charges": "-1/-3", "above_valence_band_eV": 0.59, "below_conduction_band_eV": 1.69}]}, "ground_state": {"method": "r²SCAN", "program": "our DFT code", "energy_above_hull_meV_per_atom": 3, "magnetic_order": "none"}, "notes_on_the_results": {"notes": ["Charges from +1 to −3 were calculated, in a supercell of 72 atoms whose images lie 10.0 Å apart. There, at one mean-value k-point, away from Γ, VASP relaxed 38 defect structures with PBEsol, and then, with r²SCAN, the best at each charge that the defect held. A relaxation stops, often at its first step in the second functional, once it is predicted to gain under 4 meV more in the first or 8 meV in the second, and that gain is counted. One that runs out of steps may have up to 50 meV left. The size correction (after Kumagai and Oba) uses a static permittivity of 19 to 21 by axis. Of three sites it is on the one that is lowest at a charge of −3, by 1.32 and 1.56 eV in PBEsol. Its other charges were started only there, and on another site its levels may differ. Of the five sites that La has, only three were calculated.", "VASP then ran HSE06 on four of the defect's structures and on the perfect cell, with the atoms held. Those are the states that were stable in r²SCAN or might become so, and the hybrid hasn't tested any other charge. The valence-band top is the perfect cell's highest level, moved by r²SCAN's step from its k-point to the true top, and the gap of 2.3 eV is HSE06's by our DFT code.", "As the Fermi level rises through the gap, the defect's charge seems to go from +1 to −1, then −3. (+1/−1) isn't settled: at a charge of 0, its hole might trap itself in so polar a crystal, and no distortion that would trap it was calculated. Whatever that state's energy, the charges +1 and −1 cross 0.50 eV above the valence-band top and 1.78 eV below the conduction-band bottom, so the acceptor level is at least that deep. The charge of +1 may not be stable at all, since the state at a charge of 0 may lie lower. (−1/−3) lies 0.59 eV above the valence-band top and 1.69 eV below the conduction-band bottom. It takes more than one electron at once (negative U), and there the charge −2 lies 0.24 eV higher.", "Counting from the valence-band top, the study from r²SCAN's energies, in the same gap, has (+1/−1) unsettled at 0.42 eV; (−1/−3) at 0.50 eV.", "At a charge of −3, its nearest O (at first 2.47 Å away) moves about 0.65 Å outwards, and its 5 nearest S (at first 2.82 to 2.98 Å away) move by up to 0.3 Å outwards. At a charge of −1, one S atom nearby moves 1.5 Å, and then has 1 S at 2.09 Å. At a charge of +1, one S atom nearby moves 2.2 Å towards the site, and then has 2 S at 2.07 Å.", "At a charge of +1 at least one starting structure didn't settle, or rearranged the whole cell, and is left out. At a charge of −1 or above, the vacancy's holes can bond the anions around it in many ways. So further starting structures brought those anions together, or moved one towards the empty site. The most promising new structures, if any, were also relaxed in r²SCAN, and count where it finds them clearly lower. A still lower one isn't ruled out. Much of the conduction-band bottom lies on La, whose 4f levels r²SCAN misplaces, so the defect's levels are less sure than usual."]}, "run_times": {"this_property": ["Our DFT code, r²SCAN single point (24 atoms, 24 k-points): 17 s on 4 vCPUs (AMD EPYC).", "Our DFT code, HSE06 single point with band energies (24 atoms, 24 k-points, bands at 3 k-points): 4.2 min on 32 vCPUs (AMD EPYC).", "Our DFT code, r²SCAN single point with band energies (24 atoms, 40 k-points, bands at 4 k-points): 19 s on 16 vCPUs (AMD EPYC).", "Our DFT code, r²SCAN DFPT Γ-point phonons, permittivity and Born charges with their ground state (24 atoms, 40 k-points, further k-points of its own for the field's response): 2.1 min on 16 vCPUs (AMD EPYC).", "pydefect, finite-size charge corrections, 52 runs: 2 to 9 s each on 4 vCPUs, summing to 2.9 min.", "Its runs, timed or not, include those on the perfect crystal, and the semilocal search for the defect's structures."]}}